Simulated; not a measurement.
{"formula": "YbPdSn", "space_group": "Pnma", "property": "Bader charges", "method": {"name": "r²SCAN, with Bader's analysis of the density", "program": "our DFT code", "known_error": "In our tests on over 100 crystals, our DFT code's and VASP's mean charges of an element differed by 0.01 e in the median, and by about 0.3 e at most, in perchlorates, where our DFT code's match a calculation with all the electrons."}, "notes": ["A Bader charge is not an oxidation state: in a salt it's usually smaller, and in an alloy it also counts how the atoms share the space.", "Our own script averages the atoms' charges, and gives any maximum of the density on a bond between two like atoms of a non-metal or metalloid to those atoms.", "Electrons between the atoms, as in an electride, count as an atom's unless the density has a maximum there.", "The values leave out spin–orbit coupling.", "The remaining notes are on the crystal's structure and ground state.", "r²SCAN binds trivalent Yb too weakly, by about 0.6 eV for each Yb atom beyond its usual error, and divalent YbCl₂ by 0.4, in our tests against measurement. It also puts Yb's filled 4f levels too high, which narrows the gap of a compound of divalent Yb or closes it."], "caution": "The crystal's structure or ground state is in some doubt; see the notes after the results.", "values": {"mean_charges_e": {"Yb": 1.41, "Pd": -1.15, "Sn": -0.26}, "mean_basin_volumes_Å3": {"Yb": 16.9, "Pd": 24.3, "Sn": 24.9}}, "structure": {"cell": {"a": 7.197, "b": 4.629, "c": 7.928}, "sites": [["Yb", "4c", 0.015, 0.25, 0.1979], ["Pd", "4c", 0.2907, 0.25, 0.9075], ["Sn", "4c", 0.1824, 0.25, 0.5814]], "relaxed_in": "r²SCAN", "starting_structure": "a calculated one from the Materials Project"}, "ground_state": {"method": "r²SCAN", "program": "our DFT code", "energy_above_hull_meV_per_atom": 0, "magnetic_order": "none"}, "notes_on_the_results": {"notes": ["The remaining notes are on the crystal's structure and ground state.", "Learned potentials relaxed some other structures of this formula and put them higher, and DFT didn't calculate them, so one may still be lower.", "Spin–orbit coupling takes the ground state's density of states at the Fermi level from 0.91 to 2.14 per eV per atom. So large a change may come from a sharp peak, and is then unreliable."]}, "run_times": {"this_property": ["Our DFT code, r²SCAN single point with Bader charges (12 atoms, 350 k-points): 22 s on 16 vCPUs (AMD EPYC)."]}}